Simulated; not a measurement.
{"formula": "C10H12N2O3S", "space_group": "P-1", "property": "spin–orbit splittings at the band edges", "method": {"name": "r²SCAN with spin–orbit coupling", "program": "dft", "known_error": "In our tests on 11 semiconductors with no atom heavier than tellurium, r²SCAN's split-off energies were typically 5% under the measured ones (in Carrier and Wei, arXiv:cond-mat/0403409), while its gaps are usually too narrow, and its spin splittings have had only one test against measurement (Sakano et al., arXiv:1205.3005)."}, "notes": ["The bands, and so the gap, were made self-consistent with spin–orbit coupling, with no atom moved.", "The crystal has an inversion, which with time reversal keeps every level twofold, so no band's spins are split.", "Coordinates of k are in the reciprocal axes of the conventional cell.", "The remaining notes are on the crystal's structure and ground state.", "In a crystal of molecules, the gap in r²SCAN+rVV10 was typically 35 to 45% narrower than by G₀W₀ in our tests."], "structure": {"cell": {"a": 7.26, "b": 8.098, "c": 10.052, "alpha": 111.27, "beta": 97.34, "gamma": 95.85}, "sites": [["C", "2i", 0.0319, 0.236, 0.1898], ["C", "2i", 0.0337, 0.2431, 0.9132], ["C", "2i", 0.1186, 0.7092, 0.0157], ["C", "2i", 0.1159, 0.7117, 0.8763], ["C", "2i", 0.1822, 0.1902, 0.1182], ["C", "2i", 0.1846, 0.1944, 0.9814], ["C", "2i", 0.2137, 0.9148, 0.5393], ["C", "2i", 0.2747, 0.5999, 0.4871], ["C", "2i", 0.3136, 0.7671, 0.4552], ["C", "2i", 0.3486, 0.6639, 0.2038], ["H", "2i", 0.0329, 0.2293, 0.2952], ["H", "2i", 0.0354, 0.2449, 0.8066], ["H", "2i", 0.0624, 0.8678, 0.5189], ["H", "2i", 0.1232, 0.5543, 0.4671], ["H", "2i", 0.2353, 0.6777, 0.8233], ["H", "2i", 0.2682, 0.9551, 0.6548], ["H", "2i", 0.2377, 0.0316, 0.5106], ["H", "2i", 0.3036, 0.1581, 0.9284], ["H", "2i", 0.3306, 0.6314, 0.6011], ["H", "2i", 0.342, 0.4918, 0.422], ["H", "2i", 0.3598, 0.6, -0.0054], ["H", "2i", 0.4644, 0.8125, 0.4731], ["O", "2i", 0.2419, 0.7269, 0.3008], ["O", "2i", 0.3191, 0.1092, 0.2998], ["O", "2i", 0.482, 0.1211, 0.1363], ["N", "2i", 0.2781, 0.6556, 0.0697], ["N", "2i", 0.3378, 0.1367, 0.1889], ["S", "2i", 0.4439, 0.402, 0.7669]], "relaxed_in": "r²SCAN+rVV10", "starting_structure": "a measured one from the Crystallography Open Database"}, "values": {"r²SCAN_gap_without_the_coupling_eV": 2.09, "r²SCAN_gap_with_the_coupling_eV": 2.09, "valence_top_at": "near k = (0.25, −0.08, 0.08)", "conduction_bottom_at": "zone-boundary point k = (0, 0.5, −0.5)", "valence_spin_splitting_meV": 0, "valence_spin_splitting_coefficient_α_eV_Å": 0, "conduction_spin_splitting_meV": 0, "conduction_spin_splitting_coefficient_α_eV_Å": 0}, "ground_state": {"method": "r²SCAN+rVV10", "program": "dft", "energy_above_hull_meV_per_atom": 301, "magnetic_order": "none"}, "notes_on_the_results": {"notes": ["Without the coupling, neither edge is a threefold level that lies clear of the other bands, so no split-off energy is given.", "The remaining notes are on the crystal's structure and ground state.", "Its volume ends 5% smaller than in the measured structure from which it began. The calculation leaves out thermal and zero-point expansion."]}, "run_times": {"this_property": ["r²SCAN single point, 2 runs (56 atoms): 8 s (24 k-points) and 35 s (96 k-points) on 16 vCPUs (Intel Xeon).", "r²SCAN single point with band energies, 2 runs (56 atoms, 24 k-points): 11 s (bands at 31 k-points) and 75 s (bands at 85 k-points) on 16 vCPUs.", "r²SCAN+SOC single point with band energies (56 atoms, 24 k-points, with a search for the band edges over many further k-points): 34 s on 16 vCPUs (Intel Xeon).", "Together these used 43 vCPU-minutes."]}}